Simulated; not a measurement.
{"formula": "YbCoGaO4", "space_group": "R3m", "property": "band gap", "method": {"name": "HSE06, without phonons or spin–orbit coupling", "program": "dft", "known_error": "In our tests on 44 magnetic insulators of 3d metals, HSE06 missed the measured gap, mostly an edge of absorption, by 0.7 eV on average, and was usually too wide."}, "notes": ["Whether the gap is direct is judged in the zone of the magnetic cell, which is 4 times as large as the crystal's primitive cell and folds its bands.", "Excitations within a partly filled d shell can absorb light far below this gap.", "Spin–orbit coupling, which is left out, splits a partly filled f shell, and may change this gap markedly.", "The remaining notes are on the crystal's structure and ground state.", "r²SCAN binds trivalent Yb too weakly, by about 0.6 eV for each Yb atom beyond its usual error, and divalent YbCl₂ by 0.4, in our tests against measurement. It also puts Yb's filled 4f levels too high, which narrows the gap of a compound of divalent Yb or closes it.", "r²SCAN+U can choose the wrong magnetic order, or give one to a crystal that really has none."], "values": {"band_gap_eV": 3.06, "gap_type": "direct", "least_direct_gap_eV": 3.06, "band_gap_with_spin_orbit_eV": null, "sizes_of_the_largest_moments_within_atomic_spheres_μB": {"Co": 2.53, "Yb": 0.97}}, "structure": {"cell": {"a": 3.418, "c": 24.992}, "sites": [["Yb", "3a", 0, 0, 0], ["Co", "3a", 0, 0, 0.2131], ["Ga", "3a", 0, 0, 0.7848], ["O", "3a", 0, 0, 0.1203], ["O", "3a", 0, 0, 0.2923], ["O", "3a", 0, 0, 0.7092], ["O", "3a", 0, 0, 0.8617]], "relaxed_in": "r²SCAN+U (U = 2.3 eV on Co)", "starting_structure": "a calculated one from the Alexandria database"}, "ground_state": {"method": "r²SCAN+U", "program": "dft", "energy_above_hull_meV_per_atom": 20, "band_gap_eV": 0.72, "band_gap_with_spin_orbit_eV": 0.65, "magnetic_order": "antiferromagnetic"}, "notes_on_the_results": {"notes": ["HSE06 with spin–orbit coupling isn't set up here for magnets. The change that the coupling makes in r²SCAN+U would leave a gap of 2.99 eV, but what it does to this partly filled shell there needn't hold in HSE06."]}, "run_times": {"this_property": ["HSE06 single point with band energies (28 atoms, 24 k-points, bands at 5 k-points, spin-polarised): 21 min on 16 vCPUs (Intel Xeon)."]}}